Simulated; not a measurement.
{"formula": "K2CdBr2F2", "space_group": "I4/mmm", "property": "spin–orbit splittings at the band edges", "method": {"name": "r²SCAN with spin–orbit coupling", "program": "dft", "known_error": "In our tests on 11 semiconductors with no atom heavier than tellurium, r²SCAN's split-off energies were typically 5% under the measured ones (in Carrier and Wei, arXiv:cond-mat/0403409), while its gaps are usually too narrow, and its spin splittings have had only one test against measurement (Sakano et al., arXiv:1205.3005)."}, "notes": ["The bands, and so the gap, were made self-consistent with spin–orbit coupling, with no atom moved.", "The crystal has an inversion, which with time reversal keeps every level twofold, so no band's spins are split.", "Coordinates of k are in the reciprocal axes of the conventional cell.", "The remaining notes are on the crystal's structure and ground state.", "The gap of a halide in r²SCAN+rVV10 is typically 25 to 35% too narrow, by our tests."], "structure": {"cell": {"a": 4.521, "c": 15.849}, "sites": [["K", "4e", 0, 0, 0.3815], ["Cd", "2a", 0, 0, 0], ["Br", "4e", 0, 0, 0.1686], ["F", "4c", 0, 0.5, 0]], "relaxed_in": "r²SCAN+rVV10", "starting_structure": "a calculated one from the Alexandria database"}, "values": {"r²SCAN_gap_without_the_coupling_eV": 3.97, "r²SCAN_gap_with_the_coupling_eV": 3.81, "valence_top_at": "zone-boundary point k = (0, 0, 1)", "conduction_bottom_at": "Γ", "valence_spin_splitting_meV": 0, "valence_spin_splitting_coefficient_α_eV_Å": 0, "conduction_spin_splitting_meV": 0, "conduction_spin_splitting_coefficient_α_eV_Å": 0}, "ground_state": {"method": "r²SCAN+rVV10", "program": "dft", "energy_above_hull_meV_per_atom": 0, "magnetic_order": "none"}, "notes_on_the_results": {"notes": ["Without the coupling, neither edge is a threefold level that lies clear of the other bands, so no split-off energy is given."]}, "run_times": {"this_property": ["r²SCAN single point, 2 runs (7 atoms): 6 s (243 k-points) and 8 s (75 k-points) on 4 vCPUs (Intel Xeon).", "r²SCAN single point with band energies, 2 runs (7 atoms, 75 k-points): 4 s (bands at 6 k-points) and 13 s (bands at 55 k-points) on 4 vCPUs (Intel Xeon).", "r²SCAN+SOC single point with band energies (7 atoms, 75 k-points, with a search for the band edges over many further k-points): 9 s on 16 vCPUs (Intel Xeon).", "Together these used 4.5 vCPU-minutes."]}}